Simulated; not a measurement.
{"formula": "In3GaO6", "space_group": "Ia-3", "property": "phonon spectrum", "method": {"name": "harmonic phonons by finite displacements in r²SCAN", "program": "The DFT code for the forces and phonopy 4.13 for the interpolation, with our own scripts for the force constants and sums", "known_error": "In our tests of r²SCAN on insulators without moments, the highest optical frequency at Γ, without any longitudinal shift, was typically 1.3% from the measured one (91 crystals) and the entropy at 298 K 1.2% (62), with nine in ten within about 6 and 4%, but one soft polar mode was 30% too low."}, "notes": ["The force constants are from frozen waves at 3 distinct wavevectors, on a superlattice that is at least 17 Å across.", "The LO–TO splitting is from Born charges and ε∞ found by perturbation theory with r²SCAN.", "The sums over the modes are given whether or not the crystal survives to each temperature, and leave out anharmonicity and thermal expansion.", "An instability between the calculated wavevectors could be missed, as could a weak one to a uniform strain.", "The Debye temperature is that of a Debye spectrum with the same mean frequency, and can lie far from the usual one, which rests on the sound waves.", "The dispersion's lines are in the reciprocal axes of the conventional cell, and run from Γ up to the wave that doubles the primitive cell. A point with * is interpolated, which is least sure for the lowest branches, and can make a real mode imaginary. At ζ = 0 the longitudinal modes have their shift for that direction. Only the lowest and the highest modes are listed, and … stands for the rest.", "The remaining notes are on the crystal's structure and ground state.", "The gap of an oxide of Zn, Cd, In or tetravalent Sn in r²SCAN is often half the real one."], "caution": "The crystal's structure or ground state is in some doubt; see the notes after the results.", "values": {"has_imaginary_modes": false, "highest_frequency_cm-1": 646, "optical_frequencies_at_gamma_cm-1": [109, 109, 109, 114, 114, 114, 122, 122, 122, 126, 129, 129, 138, 138, 138, 146, 148, 148, 148, 159, 159, 159, 161, 161, 169, 169, 169, 198, 198, 198, 204, 204, 204, 206, 221, 221, 221, 230, 230, 241, 241, 241, 275, 275, 281, 281, 281, 281, 281, 281, 307, 307, 307, 315, 330, 330, 330, 333, 333, 333, 355, 372, 372, 372, 377, 377, 377, 384, 384, 384, 389, 389, 389, 392, 392, 392, 404, 404, 421, 421, 449, 449, 458, 458, 458, 479, 481, 481, 481, 484, 484, 484, 509, 523, 523, 523, 528, 528, 528, 538, 538, 538, 568, 574, 574, 574, 599, 599, 607, 607, 607, 619, 625, 625, 642, 642, 642], "frequencies_at_zone_boundary_cm-1": {"N": [72, 72, 75, 75, 94, 94, 110, 110, 118, 118, 119, 119, 131, 131, 132, 132, 140, 140, 142, 142, 143, 143, 151, 151, 160, 160, 164, 164, 171, 171, 179, 179, 198, 198, 201, 201, 212, 212, 238, 238, 246, 246, 253, 253, 261, 261, 263, 263, 276, 276, 288, 288, 307, 307, 308, 308, 320, 320, 332, 332, 343, 343, 354, 354, 360, 360, 362, 362, 373, 373, 379, 379, 384, 384, 396, 396, 398, 398, 404, 404, 430, 430, 441, 441, 448, 448, 456, 456, 466, 466, 480, 480, 494, 494, 503, 503, 525, 525, 533, 533, 541, 541, 558, 558, 571, 571, 575, 575, 585, 585, 604, 604, 609, 609, 616, 616, 643, 643, 643, 643], "H": [91, 91, 94, 94, 94, 94, 94, 102, 105, 105, 105, 115, 123, 123, 123, 128, 128, 128, 132, 132, 159, 159, 159, 162, 164, 168, 168, 168, 181, 181, 181, 193, 193, 193, 215, 215, 215, 228, 228, 228, 232, 232, 250, 250, 262, 262, 262, 267, 267, 267, 270, 309, 309, 324, 324, 324, 325, 325, 325, 333, 333, 349, 349, 349, 355, 355, 355, 359, 363, 363, 363, 374, 389, 389, 389, 394, 394, 415, 415, 415, 422, 422, 427, 427, 427, 449, 451, 451, 451, 453, 472, 472, 494, 499, 499, 499, 521, 521, 521, 565, 565, 565, 565, 565, 568, 568, 568, 593, 593, 593, 593, 593, 593, 622, 622, 622, 626, 644, 644, 644]}, "dispersion_cm-1": {"(ζ, 0, 0)": {"ζ = 0": [0, 0, 0, 109, 109, 109, 114, 114, 114, 122, 122, 122, 126, 129, 129, 137, 137, 138, 146, 148, 148, 148, 159, 159, 159, 161, 161, 169, 169, 169, 198, 198, 198, "…", 607, 607, 619, 625, 625, 626, 642, 642, 642], "ζ = 1/2*": [51, 52, 98, 99, 102, 103, 105, 106, 106, 112, 119, 120, 122, 128, 130, "…", 623, 638, 640, 643, 646], "ζ = 1": [91, 91, 93, 93, 94, 94, 94, 102, 105, 105, 105, 115, 123, 123, 123, 128, 128, 128, 132, 132, 159, 159, 159, 162, 164, 168, 168, 168, 181, 181, 181, 193, 193, 193, "…", 593, 593, 593, 593, 593, 593, 622, 622, 622, 626, 644, 644, 644]}, "(ζ, ζ, 0)": {"ζ = 0": [0, 0, 0, 109, 109, 109, 114, 114, 114, 122, 122, 122, 126, 129, 129, 137, 137, 138, 146, 148, 148, 148, 159, 159, 159, 161, 161, 169, 169, 169, 198, 198, 198, "…", 607, 607, 619, 625, 625, 626, 642, 642, 642], "ζ = 1/4*": [37, 39, 72, 97, 104, 104, 106, 110, 111, 118, 122, 123, 131, 131, 132, "…", 622, 635, 642, 643, 644], "ζ = 1/2": [72, 72, 75, 75, 95, 95, 110, 110, 118, 118, 119, 119, 131, 131, 132, 132, 140, 140, 142, 142, 143, 143, 151, 151, 160, 160, 164, 164, 171, 171, "…", 604, 604, 609, 609, 616, 616, 643, 643, 643, 643]}, "(ζ, ζ, ζ)": {"ζ = 0": [0, 0, 0, 109, 109, 109, 114, 114, 114, 122, 122, 122, 126, 129, 129, 137, 137, 138, 146, 148, 148, 148, 159, 159, 159, 161, 161, 169, 169, 169, 198, 198, 198, "…", 607, 607, 619, 625, 625, 626, 642, 642, 642], "ζ = 1/2*": [80, 80, 80, 80, 84, 84, 84, 84, 127, 127, 127, 127, 132, 132, 132, 132, 140, 140, 140, 140, 151, 151, 151, 151, 167, 167, 167, 167, 176, 176, 176, 176, 186, 186, 186, 186, 229, 229, 229, 229, 251, 251, 251, 251, 261, 261, 261, 261, 289, 289, 289, 289, 295, 295, 295, 295, 327, 327, 327, 327, "…", 547, 547, 547, 547, 568, 568, 568, 568, 595, 595, 595, 595, 613, 613, 613, 613, 643, 643, 643, 643], "ζ = 1": [91, 91, 93, 93, 94, 94, 94, 102, 105, 105, 105, 115, 123, 123, 123, 128, 128, 128, 132, 132, 159, 159, 159, 162, 164, 168, 168, 168, 181, 181, 181, 193, 193, 193, "…", 593, 593, 593, 593, 593, 593, 622, 622, 622, 626, 644, 644, 644]}}, "density_of_states": {"bin_width_cm-1": 40, "percent_of_modes": [0, 2, 7, 13, 8, 5, 8, 5, 8, 10, 5, 6, 5, 5, 6, 5, 3]}, "mean_frequency_cm-1": 338, "mean_frequency_by_element_cm-1": {"In": 180, "Ga": 208, "O": 438}, "debye_temperature_of_the_mean_frequency_K": 648, "widest_gap_cm-1": 0, "zero_point_energy_meV_per_atom": 62.8, "vibrational_free_energy_meV_per_atom": {"50 K": 63, "100 K": 61, "200 K": 52, "298 K": 36, "600 K": -51, "1000 K": -223}, "vibrational_entropy_J_per_K_mol_atoms": {"50 K": 1.1, "100 K": 4.5, "200 K": 12.6, "298 K": 19.6, "600 K": 34.9, "1000 K": 47.1}, "isochoric_heat_capacity_J_per_K_mol_atoms": {"50 K": 2.7, "100 K": 7.8, "200 K": 15.6, "298 K": 19.6, "600 K": 23.4, "1000 K": 24.3}, "isochoric_specific_heat_at_298_K_J_per_g_K": 0.384, "mean_on_site_force_constant_N_per_m": {"In": 280, "Ga": 207, "O": 196}, "rms_displacement_along_one_axis_at_298_K_Å": {"In": 0.062, "Ga": 0.066, "O": 0.073}, "rms_displacement_along_one_axis_at_0_K_Å": {"In": 0.032, "Ga": 0.037, "O": 0.053}}, "structure": {"cell": {"a": 9.935}, "sites": [["In", "24d", 0.2864, 0, 0.25], ["Ga", "8a", 0, 0, 0], ["O", "48e", 0.0868, 0.1331, 0.6291]], "relaxed_in": "r²SCAN", "starting_structure": "an ordered model of a disordered alloy, made by putting other elements into a structure from the Materials Project or the Crystallography Open Database and relaxing it with the learned potential PET-OMat"}, "ground_state": {"method": "r²SCAN", "program": "dft", "energy_above_hull_meV_per_atom": 39, "magnetic_order": "none"}, "notes_on_the_results": {"notes": ["The optical frequencies at Γ are without the shift of the longitudinal modes, which takes none above the highest.", "The zone's boundary is listed only where a wave doubles the cell. The softest mode there has 73% of its kinetic energy on In, 15% on O and 12% on Ga, and moves the atoms mostly across the wavevector.", "The spectrum has no gap wider than 6 cm⁻¹.", "The remaining notes are on the crystal's structure and ground state.", "Another structure of this formula, one from Alexandria in space group R-3, lies 19 meV per atom below the crystal."]}, "run_times": {"this_property": ["r²SCAN single point (40 atoms, 4×4×4 k-mesh): 26 s on 4 vCPUs (AMD EPYC).", "r²SCAN single point, 48 runs: from 25 s (40 atoms, 4×4×4 k-mesh) to 77 s (80 atoms, 32 k-points) on 16 vCPUs (AMD EPYC), summing to 46 min.", "r²SCAN DFPT permittivity and Born charges with their ground state (40 atoms, 32 k-points, further k-points of its own for the field's response): 74 s on 16 vCPUs (AMD EPYC).", "phonopy, phonon spectrum and thermal properties from given force constants (40 atoms): 6 s on 4 vCPUs (AMD EPYC).", "phonopy, phonon density of states from given force constants (40 atoms): 3 s on 4 vCPUs (AMD EPYC).", "phonopy, phonon dispersion from given force constants (40 atoms): 2 s on 4 vCPUs (AMD EPYC).", "Together these used 13 vCPU-hours."]}}